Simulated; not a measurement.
{"formula": "Ba2Ca2Sb2F", "space_group": "I4/mmm", "property": "magnetic moments under pressure", "method": {"name": "r²SCAN+rVV10, from cells of slightly less and more volume with the shape and atoms relaxed, at 0 K", "program": "dft", "known_error": "In our tests of r²SCAN on three strongly magnetic metals, the net moment's fall with pressure was within 12% of the measured one in two of them, but three times too small in YFe₂, and in 29 crystals whose d ln m/d ln V was 1 or more, another meta-GGA found no magnetic order in half, and typically differed by a factor of two in the rest."}, "notes": ["The values leave out spin–orbit coupling.", "The remaining notes are on the crystal's structure and ground state.", "r²SCAN+rVV10 can give a metal moments that are too large, or that the real one lacks, and can choose the wrong order."], "values": {"log_moment_slope_with_log_volume": 1.0, "hydrostatic_bulk_modulus_GPa": 39.4}, "structure": {"cell": {"a": 4.865, "c": 18.109}, "sites": [["Ba", "4e", 0, 0, 0.1794], ["Ca", "4c", 0, 0.5, 0], ["Sb", "4e", 0, 0, 0.3803], ["F", "2a", 0, 0, 0]], "relaxed_in": "r²SCAN+rVV10", "starting_structure": "a guess, made by putting other elements into another crystal's structure, and relaxing or resizing it with learned potentials"}, "ground_state": {"method": "r²SCAN+rVV10", "program": "dft", "energy_above_hull_meV_per_atom": 21, "magnetic_order": "ferromagnetic", "kind_of_order_is_decided_in_this_method": false}, "notes_on_the_results": {"notes": ["With 2% less and more volume (steps of 0.02 in ln V), and the shape and atoms relaxed, in the same magnetic order, the pressure changes by +0.82 and −0.75 GPa, which is a bulk modulus of 39.4 GPa. Each 1% of volume changes a by 0.29% and c by 0.42%.", "The integral of the spin density's size, which is 0.15 μB per atom, changes by −2.41% when squeezed and by +1.60% when stretched, so d ln m/d ln V is 1.00. The net moment changes by −0.022 and +0.013 μB per formula unit."]}, "run_times": {"this_property": ["r²SCAN+rVV10 relaxation in a fixed cell, 5 runs (7 atoms, 392 k-points, spin-polarised): from 12 s (1 step) to 21 s (3 steps) on 16 vCPUs (AMD EPYC), summing to 89 s."]}}